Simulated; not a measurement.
{"formula": "HfZrCo2", "space_group": "Cmcm", "property": "orbital make-up of the electronic states", "method": {"name": "r²SCAN, with Löwdin's projections of the states", "program": "our DFT code", "known_error": "In our tests on 61 crystals, our DFT code and VASP agreed within 0.05 eV on a centre and 1 point on a share nine times in ten, but another choice of orbitals often changes a share by 10 to 60% of itself, and typically moves a centre by 0.1 eV, or by 0.3 for an early metal's d and 0.7 for a metal's p."}, "notes": ["Our DFT code projects the states on free atoms' orbitals, made orthogonal by Löwdin's method, and our own script averages over energy, so counts and shares are approximate.", "A shell's centre is the mean energy of the middle 80% of its filled states, over all its element's atoms, and its marks are the means around their 10% and 90% points. Its count includes its share of the bonds, so a formally empty shell has one too.", "Energies are from the Fermi level, and states are counted down to −12 eV, or −17 for Hf 5d and Zr 4d. A shell may have gaps between its marks, so its centre is a mean and needn't be a level. Weight in a distant band can pull a mark far out, and the centre too.", "Densities of states are of both spins, and are converged to about 5%, except beside narrow peaks and in dips. Those at the Fermi level are averaged over about 0.1 eV, so beside a steep edge they take in its tail.", "The rest of the states lies in shells that aren't named, such as most elements' outer s, or in no orbital, as between the atoms. Most metals' empty p shells aren't projected on, so their neighbours' counts and shares take in part of that weight.", "These states are calculated without spin–orbit coupling, which would split Hf 5d.", "The remaining notes are on the crystal's structure and ground state.", "r²SCAN puts the magnetic metals Cr, Fe and Co too low in energy beside many of their compounds, so one that has been made can seem unstable, most of all where that element is among its competing phases.", "r²SCAN can give a metal moments that are too large, or that the real one lacks, and can choose the wrong order."], "values": {"filled_shells": {"Hf 5d": {"electrons_per_atom": 3.1, "centre_eV": -2.55, "lower_mark_eV": -4.4, "upper_mark_eV": -0.7}, "Zr 4d": {"electrons_per_atom": 3.2, "centre_eV": -2.5, "lower_mark_eV": -4.4, "upper_mark_eV": -0.7}, "Co 3d": {"electrons_per_atom": 7.7, "centre_eV": -2.49, "lower_mark_eV": -3.8, "upper_mark_eV": -1.4}}, "states_at_the_fermi_level_per_eV_per_atom": 0.45, "mean_states_per_eV_per_atom_in_ranges_from_the_fermi_level": {"−1.5 to 0 eV": 0.75, "−0.3 to 0 eV": 0.44, "0 to 0.3 eV": 0.5, "0 to 1.5 eV": 0.91}, "shares_at_the_fermi_level_percent": {"Zr 4d": 34, "Hf 5d": 28, "Co 3d": 18, "the rest": 20}, "states_at_the_fermi_level_per_eV_per_atom_of_its_element": {"Hf 5d": 0.51, "Zr 4d": 0.61, "Co 3d": 0.16}}, "structure": {"cell": {"a": 6.386, "b": 9.018, "c": 4.507}, "sites": [["Hf", "4c", 0, 0.1235, 0.25], ["Zr", "4c", 0, 0.6265, 0.25], ["Co", "8g", 0.2477, 0.8751, 0.25]], "relaxed_in": "r²SCAN", "starting_structure": "a calculated one from the Alexandria database"}, "ground_state": {"method": "r²SCAN", "program": "our DFT code", "energy_above_hull_meV_per_atom": 2, "magnetic_order": "ferromagnetic"}, "notes_on_the_results": {"notes": ["Within 1.5 eV of the Fermi level the density of states, per eV and atom and averaged over about 0.1 eV, is highest (2.07) at the lower end of that range. Within 1.5 eV of the Fermi level it is lowest (0.43) at −0.05 eV."]}, "run_times": {"this_property": ["Our DFT code, r²SCAN single point with density of states (8 atoms, 392 k-points, 2,535-point k-mesh for the density of states, spin-polarised): 53 s on 16 vCPUs (Intel Xeon)."]}}